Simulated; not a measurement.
{"formula": "CdCrO4", "space_group": "C2/m", "property": "electric field gradients and quadrupole couplings", "method": {"name": "r²SCAN", "program": "dft", "known_error": "In our tests on 74 crystals, 83 quadrupole couplings of various elements lay typically 10% from the measured ones, and within 25% four times in five, though small ones can be far off."}, "notes": ["The gradients are for atoms at rest. Vzz is the tensor's principal value of largest size. A coupling is the size of eQVzz/h, for the isotope's tabulated quadrupole moment Q (Stone, IAEA, INDC(NDS)-0833, 2021). A site's number counts its element's sites in the structure's order.", "The remaining notes are on the crystal's structure and ground state.", "A real form can lie above another if it is made at high pressure or temperature. DFT can also misrank two forms, as r²SCAN puts rutile above anatase, and hcp Co above bcc.", "In a chromate or an alkali metal's vanadate, the gap in r²SCAN can be too wide, as four were by 15 to 23% in our tests."], "caution": "Some of these results are doubtful; see the notes after them.", "structure": {"cell": {"a": 10.423, "b": 9.696, "c": 7.078, "beta": 101.68}, "sites": [["Cd", "4g", 0, 0.1871, 0], ["Cd", "4i", 0.2115, 0, 0.3721], ["Cr", "4h", 0, 0.2547, 0.5], ["Cr", "4i", 0.2731, 0, 0.915], ["O", "4i", 0.1455, 0, 0.0373], ["O", "4i", 0.214, 0, 0.6859], ["O", "8j", 0.0448, 0.1583, 0.328], ["O", "8j", 0.1231, 0.3483, 0.5997], ["O", "8j", 0.1421, 0.3619, 0.0243]], "relaxed_in": "r²SCAN", "starting_structure": "a calculated one from the Materials Project"}, "values": {"sites": {"Cd1": {"Vzz_1e21_V_per_m2": 5.08, "asymmetry": 0.36}, "Cd2": {"Vzz_1e21_V_per_m2": -3.2, "asymmetry": 0.39}, "Cr1": {"Vzz_1e21_V_per_m2": -1.39, "asymmetry": 0.94, "isotope": "53Cr", "quadrupole_coupling_size_MHz": 5.06, "highest_NQR_line_MHz": 2.88}, "Cr2": {"Vzz_1e21_V_per_m2": 2.59, "asymmetry": 0.35, "isotope": "53Cr", "quadrupole_coupling_size_MHz": 9.38, "highest_NQR_line_MHz": 4.78}, "O1": {"Vzz_1e21_V_per_m2": 3.66, "asymmetry": 0.04, "Vzz_axis": "towards a neighbouring Cr", "isotope": "17O", "quadrupole_coupling_size_MHz": 2.27, "highest_NQR_line_MHz": 0.68}, "O2": {"Vzz_1e21_V_per_m2": -4.68, "asymmetry": 0.84, "Vzz_axis": "along b", "isotope": "17O", "quadrupole_coupling_size_MHz": 2.9, "highest_NQR_line_MHz": 0.787}, "O3": {"Vzz_1e21_V_per_m2": 4.61, "asymmetry": 0.93, "Vzz_axis": "towards a neighbouring Cr", "isotope": "17O", "quadrupole_coupling_size_MHz": 2.85, "highest_NQR_line_MHz": 0.763}, "O4": {"Vzz_1e21_V_per_m2": 4.45, "asymmetry": 0.6, "Vzz_axis": "towards a neighbouring Cr", "isotope": "17O", "quadrupole_coupling_size_MHz": 2.75, "highest_NQR_line_MHz": 0.777}, "O5": {"Vzz_1e21_V_per_m2": 4.58, "asymmetry": 0.97, "isotope": "17O", "quadrupole_coupling_size_MHz": 2.83, "highest_NQR_line_MHz": 0.753}}}, "ground_state": {"method": "r²SCAN", "program": "dft", "energy_above_hull_meV_per_atom": 15, "magnetic_order": "none"}, "notes_on_the_results": {"notes": ["By Löwdin's projections, O2's p orbital along the axis of Vzz holds 1.66 electrons, and the two across it 1.55 each on average; O3's p orbital along the axis of Vzz holds 1.55 electrons, and the two across it 1.68 each on average; O5's p orbital along the axis of Vzz holds 1.52 electrons, and the two across it 1.62 each on average. These counts move charge from anions to cations, so they compare only between sites with like neighbours, and to about 0.03 electron. In our tests an imbalance of under 0.2 electron followed the gradient poorly.", "Where the asymmetry is near 1, Vzz's sign and axis say little.", "The remaining notes are on the crystal's structure and ground state.", "The crystal lies 15 meV per atom above another structure of this formula, one from the Materials Project in space group Cmcm."]}, "run_times": {"this_property": ["r²SCAN single point with electric field gradients (24 atoms, 120 k-points): 17 s on 16 vCPUs (AMD EPYC).", "r²SCAN single point (24 atoms, 120 k-points): 25 s on 16 vCPUs (AMD EPYC).", "Together these used 11 vCPU-minutes."]}}